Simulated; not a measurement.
{"formula": "SrIn3", "space_group": "P6_3/mmc", "property": "relaxed structure and formation energy", "method": {"name": "r²SCAN", "program": "dft", "known_error": "On alloys and other crystals with few anions or none in our tests, it missed measured formation enthalpies by 0.05 eV per atom and volumes by 1.5% on average. Its competing phases and elements may have used one too. Put on one zero, their energies agreed within 0.13 meV per atom in nine of ten, but about one magnetic run in fifty ended in another state."}, "notes": ["A learned potential took the relaxation's first steps, and DFT finished it. No distortion of lower symmetry was looked for, except any that an order of spins or orbitals brings, so the crystal may be unstable against one.", "The hull is built from a list of measured and predicted phases of these elements, in the same method. Most of those were relaxed by a learned potential and then loosely by DFT, which in a few left the potential's cell as it was.", "The states at the Fermi level are averaged over about 0.1 eV.", "The formation energy is relative to fcc Sr (ferromagnetic in r²SCAN, unlike the real metal; the moments lower it by about 8 meV per atom) and tetragonal In.", "A real form can lie above another if it is made at high pressure or temperature. DFT can also misrank two forms, as r²SCAN puts rutile above anatase, and hcp Co above bcc."], "caution": "Some of these results are doubtful; see the notes after them.", "structure": {"cell": {"a": 7.264, "c": 5.065}, "sites": [["Sr", "2c", "1/3", "2/3", 0.25], ["In", "6h", 0.8518, 0.7036, 0.25]], "relaxed_in": "r²SCAN", "before_relaxation": {"source": "a calculated one from the Materials Project", "space_group": "P6_3/mmc", "cell": {"a": 7.438, "c": 4.882}, "sites": [["Sr", "2c", "1/3", "2/3", 0.25], ["In", "6h", 0.8522, 0.7044, 0.25]]}}, "values": {"formation_energy_eV_per_atom": -0.43, "energy_above_hull_meV_per_atom": 57, "cohesive_energy_eV_per_atom": 2.68, "band_gap_eV": 0.0, "states_at_fermi_level_per_eV_per_atom": 0.57, "unenhanced_sommerfeld_coefficient_mJ_per_K2_per_mol_of_atoms": 1.35, "density_g_per_cm3": 6.2, "volume_Å3_per_atom": 28.93, "magnetic_order": "none", "dimensions_of_bonding": 3, "is_polar": false, "nearest_neighbours_Å": {"In–In": 3.15, "Sr–In": 3.44}, "neighbours": {"Sr": "12 In (6 at 3.44 and 6 at 3.64 Å) [distorted anticuboctahedron]", "In": "6 In (4 at 3.15 and 2 at 3.23 Å) and 4 Sr (2 at 3.44 and 2 at 3.64 Å)"}, "lowest_mixture_of_other_formulas": [{"formula": "SrIn4", "space_group": "I4/mmm", "share_of_atoms": 0.625, "formation_energy_eV_per_atom": -0.407, "structure_is_from": "the Materials Project"}, {"formula": "SrIn2", "space_group": "P6_3/mmc", "share_of_atoms": 0.375, "formation_energy_eV_per_atom": -0.621, "structure_is_from": "the Materials Project"}], "energy_above_that_mixture_meV_per_atom": 57}, "notes_on_the_results": {"notes": ["In a separate calculation of its elastic constants at 0 K, a strain lowered the structure's energy, so it came out mechanically unstable. These values are for it undistorted.", "Another structure of this formula, one from Alexandria in space group Cmcm, lies 19 meV per atom below the crystal. That structure has a formation energy of −0.449 eV per atom and 28.9 Å³ per atom, and is listed with 8 atoms in its primitive cell. On its own mesh of k-points, that structure's gap is zero in r²SCAN.", "The relaxed crystal is itself among the listed phases, one from the Materials Project, and the Materials Project or the COD lists a sample in its space group.", "No lower state came from starting with parallel or opposed spins."]}, "run_times": {"relaxation_and_ground_state": ["r²SCAN single point, 10 runs (8 atoms): from 7 s (252 k-points, light settings) to 27 s (175 k-points, spin-polarised, light settings) on 4 vCPUs (AMD EPYC), summing to 2.4 min.", "r²SCAN single point, 2 runs (16 atoms, spin-polarised, light settings): 8 s (100 k-points) and 9 s (126 k-points) on 16 vCPUs (AMD EPYC).", "r²SCAN relaxation (8 atoms, 200 k-points, 9 steps): 25 s on 4 vCPUs (AMD EPYC).", "r²SCAN relaxation (8 atoms, 490 k-points, 5 steps): 8 s on 16 vCPUs (AMD EPYC).", "r²SCAN single point with band energies (8 atoms, 288 k-points, bands at 104 k-points): 7 s on 16 vCPUs (AMD EPYC).", "Together these used 20 vCPU-minutes."]}}